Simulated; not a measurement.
{"formula": "SnNbS2", "space_group": "P-6m2", "property": "Bader charges", "method": {"name": "r²SCAN, with Bader's analysis of the density", "program": "our DFT code", "known_error": "In our tests on over 100 crystals, our DFT code's and VASP's mean charges of an element differed by 0.01 e in the median, and by about 0.3 e at most, in perchlorates, where our DFT code's match a calculation with all the electrons."}, "notes": ["A Bader charge is not an oxidation state: in a salt it's usually smaller, and in an alloy it also counts how the atoms share the space.", "Our own script averages the atoms' charges, and gives any maximum of the density on a bond between two like atoms of a non-metal or metalloid to those atoms.", "Electrons between the atoms, as in an electride, count as an atom's unless the density has a maximum there.", "The values leave out spin–orbit coupling."], "values": {"mean_charges_e": {"Sn": 0.53, "Nb": 1.56, "S": -1.05}, "mean_basin_volumes_Å3": {"Sn": 25.3, "Nb": 13.2, "S": 21.4}}, "structure": {"cell": {"a": 3.352, "c": 8.339}, "sites": [["Sn", "1a", 0, 0, 0], ["Nb", "1b", 0, 0, 0.5], ["S", "2h", "1/3", "2/3", 0.3133]], "relaxed_in": "r²SCAN", "starting_structure": "a calculated one from the Alexandria database"}, "ground_state": {"method": "r²SCAN", "program": "our DFT code", "energy_above_hull_meV_per_atom": 106, "magnetic_order": "none"}, "notes_on_the_results": {"notes": ["The remaining notes are on the crystal's structure and ground state.", "Another structure of this formula, a measured one (COD 1524323) in space group P6_3/mmc, lies 106 meV per atom below the crystal."]}, "run_times": {"this_property": ["Our DFT code, r²SCAN single point with Bader charges (4 atoms, 3,200 k-points): 26 s on 4 vCPUs (Intel Xeon)."]}}